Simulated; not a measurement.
{"formula": "BaHf(BO3)2", "space_group": "R-3c", "property": "orbital make-up of the electronic states", "method": {"name": "r²SCAN, with Löwdin's projections of the states", "program": "our DFT code", "known_error": "In our tests on 61 crystals, our DFT code and VASP agreed within 0.05 eV on a centre and 1 point on a share nine times in ten, but another choice of orbitals often changes a share by 10 to 60% of itself, and typically moves a centre by 0.1 eV, or by 0.3 for an early metal's d and 0.7 for a metal's p."}, "notes": ["Our DFT code projects the states on free atoms' orbitals, made orthogonal by Löwdin's method, and our own script averages over energy, so counts and shares are approximate.", "A shell's centre is the mean energy of the middle 80% of its filled states, over all its element's atoms, and its marks are the means around their 10% and 90% points. Its count includes its share of the bonds, so a formally empty shell has one too.", "What a shell has below the lowest energy that is counted, as in the 2s bands of N, O and F, is left out, so its count can be short.", "Energies are from the valence-band top, and states are counted down to −12 eV, or −17 for Ba 5p. A shell may have gaps between its marks, so its centre is a mean and needn't be a level. Weight in a distant band can pull a mark far out, and the centre too.", "The shares of the highest filled and the lowest empty state are means over any states that are degenerate with them. Those within 0.3 eV can differ, since a flatter band nearby can outweigh that state.", "The rest of the states lies in shells that aren't named, such as most elements' outer s, or in no orbital, as between the atoms. Most metals' empty p shells aren't projected on, so their neighbours' counts and shares take in part of that weight.", "The empty d shell of Ba is projected on for the shares, and not for the counts.", "The d shell of Ba is wide enough to take in part of the neighbours' states, so its weight in the filled states can be too high.", "These states are calculated without spin–orbit coupling, which would split Ba 5p and Hf 5d.", "The remaining notes are on the crystal's structure and ground state.", "The gap in r²SCAN is typically 20 to 30% too narrow, by our tests."], "structure": {"cell": {"a": 5.155, "c": 33.951}, "sites": [["Ba", "6a", 0, 0, 0.25], ["Hf", "6b", 0, 0, 0], ["B", "12c", 0, 0, 0.1312], ["O", "36f", 0.0334, 0.4594, 0.2971]], "relaxed_in": "r²SCAN", "starting_structure": "a measured one from the Crystallography Open Database"}, "values": {"filled_shells": {"Ba 5p": {"electrons_per_atom": 5.9, "centre_eV": -10.53, "lower_mark_eV": -10.6, "upper_mark_eV": -9.7}, "Hf 5d": {"electrons_per_atom": 1.7, "centre_eV": -3.73, "lower_mark_eV": -6.3, "upper_mark_eV": -1.5}, "B 2p": {"electrons_per_atom": 1.0, "centre_eV": -4.39, "lower_mark_eV": -5.6, "upper_mark_eV": -3.0}, "O 2p": {"electrons_per_atom": 5.0, "centre_eV": -2.71, "lower_mark_eV": -5.8, "upper_mark_eV": -0.6}}, "shares_within_0.3_eV_of_the_valence_band_top_percent": {"O 2p": 96, "Hf 5d": 1, "Ba 5d": 1, "the rest": 2}, "shares_within_0.3_eV_of_the_conduction_band_bottom_percent": {"Hf 5d": 63, "B 2p": 21, "Ba 5d": 6, "O 2p": 4, "the rest": 6}, "shares_of_the_highest_filled_state_percent": {"O 2p": 96, "Hf 5d": 2, "the rest": 2}, "shares_of_the_lowest_empty_state_percent": {"Hf 5d": 66, "B 2p": 28, "O 2p": 2, "the rest": 3}}, "ground_state": {"method": "r²SCAN", "program": "our DFT code", "energy_above_hull_meV_per_atom": 0, "magnetic_order": "none"}, "notes_on_the_results": {"notes": ["The highest energy at which Ba 5p holds most of the states is −10.47 eV, and the next band begins 0.20 eV above that.", "The remaining notes are on the crystal's structure and ground state.", "The crystal's relaxation began in space group R3c with 20 atoms in the primitive cell, and ended within 0.03 Å of the higher symmetry of space group R-3c."]}, "run_times": {"this_property": ["Our DFT code, r²SCAN single point with density of states, 2 runs (20 atoms, 6×6×6 k-mesh, 13×13×13 k-mesh for the density of states): 46 to 87 s each on 16 vCPUs (AMD EPYC).", "Of these, the runs added for the analysis of the shells used 23 vCPU-minutes.", "Of these, the runs added for the analysis of the band edges used 12 vCPU-minutes."]}}